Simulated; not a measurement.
{"formula": "CeNiGe", "space_group": "P6_3/mmc", "property": "Bader charges", "method": {"name": "r²SCAN, with Bader's analysis of the density", "program": "our DFT code", "known_error": "In our tests on over 100 crystals, our DFT code's and VASP's mean charges of an element differed by 0.01 e in the median, and by about 0.3 e at most, in perchlorates, where our DFT code's match a calculation with all the electrons."}, "notes": ["A Bader charge is not an oxidation state: in a salt it's usually smaller, and in an alloy it also counts how the atoms share the space.", "Our own script averages the atoms' charges, and gives any maximum of the density on a bond between two like atoms of a non-metal or metalloid to those atoms.", "The remaining notes are on the crystal's structure and ground state.", "r²SCAN leaves the 4f electron of trivalent Ce at the Fermi level, which can make an insulator a metal. A partly filled 4f shell has several states in r²SCAN, and a calculation can end in one that is up to 0.1 eV per atom above the lowest.", "In our tests on intermetallic compounds and pnictides of trivalent Ce, HSE06 closed so narrow a gap in about half, and widened it in most others. So the gap in r²SCAN can be too wide as well as too narrow, and the crystal may be a metal.", "r²SCAN can choose the wrong magnetic order, or give one to a crystal that really has none."], "caution": "The crystal's structure or ground state is in some doubt; see the notes after the results.", "structure": {"cell": {"a": 4.168, "c": 7.641}, "sites": [["Ce", "2a", 0, 0, 0], ["Ni", "2c", "1/3", "2/3", 0.25], ["Ge", "2d", "1/3", "2/3", 0.75]], "relaxed_in": "r²SCAN", "starting_structure": "a calculated one from the Materials Project"}, "values": {"mean_charges_e": {"Ce": 1.5, "Ni": -0.56, "Ge": -0.94}, "mean_basin_volumes_Å3": {"Ce": 19.9, "Ni": 16.3, "Ge": 21.3}}, "ground_state": {"method": "r²SCAN", "program": "our DFT code", "energy_above_hull_meV_per_atom": 0, "magnetic_order": "antiferromagnetic", "kind_of_order_is_decided_in_this_method": false}, "notes_on_the_results": {"notes": ["The remaining notes are on the crystal's structure and ground state.", "The magnetic order is undecided, since the lowest states are too close to rank with confidence. Only some starts reach its moments, and DFT often gives such a metal moments that the real one lacks, so this one's may not be real."]}, "run_times": {"this_property": ["Our DFT code, r²SCAN single point with Bader charges (12 atoms, 504 k-points, spin-polarised): 81 s on 16 vCPUs (AMD EPYC)."]}}